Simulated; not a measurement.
{"formula": "Zn2NF", "space_group": "I-42d", "property": "refractive index and optical absorption", "method": {"name": "r²SCAN by independent particles, moved to HSE06's gap, without excitons, local fields, phonons or spin–orbit coupling", "program": "dft", "known_error": "In our tests on 54 crystals with direct gaps over 1.2 eV, it missed the refractive index measured below the gap by 3% on average, while Abbe numbers were about a quarter too high, and absorption near the edge was often only half the measured."}, "notes": ["The onsets share the error of HSE06's gap. In our tests on 150 semiconductors to which it gave 1 to 4 eV, HSE06 missed the measured gap by 0.3 eV on average, and was up to about 1 eV too narrow in ionic ones.", "The remaining notes are on the crystal's structure and ground state.", "The gap in r²SCAN is typically 20 to 30% too narrow, by our tests."], "caution": "The crystal's structure or ground state is in some doubt; see the notes after the results.", "values": {"refractive_index_at_long_wavelengths": 2.03, "electronic_permittivity": 4.13, "refractive_index_at_589_nm": 2.17, "refractive_index_at_589_nm_by_polarisation": {"across c": 2.19, "along c": 2.13}, "birefringence_at_long_wavelengths": 0.011, "birefringence_at_589_nm": 0.058, "abbe_number": null, "onset_of_direct_absorption_at_1_per_μm_eV": 2.45, "onset_above_band_gap_eV": 0.1, "onset_of_direct_absorption_at_10_per_μm_eV": 3.11, "direct_absorption_at_589_nm_per_μm": 0, "efficiency_of_an_ideal_solar_cell_0.5_μm_thick_by_direct_absorption_percent": 12.7}, "structure": {"cell": {"a": 4.636, "c": 9.806}, "sites": [["Zn", "8d", 0.1866, 0.25, 0.125], ["N", "4a", 0, 0, 0], ["F", "4b", 0, 0, 0.5]], "relaxed_in": "r²SCAN", "starting_structure": "a calculated one from the Alexandria database"}, "ground_state": {"method": "r²SCAN", "program": "dft", "energy_above_hull_meV_per_atom": 29, "magnetic_order": "none"}, "notes_on_the_results": {"notes": ["Every transition is moved up by 1.07 eV, which makes the least direct gap 2.44 eV, as in HSE06. The band gap in HSE06 is 2.35 eV, and without phonons nothing is absorbed between the two.", "The transition across r²SCAN's least direct gap, at Γ, is allowed: its Kane energy 2|p|²/m is 3.58 eV, as a mean over polarisations (5.4 across c and 0.00 along c). That is summed over the 2 transitions within about 0.03 eV of the lowest.", "Some polarisation reaches 1 per μm at 2.44 eV, and at 2.80 eV all of them do, a spread of 0.36 eV. By axis, it is first reached at 2.44 eV across c and 2.80 eV along c.", "Up to 9 eV, the mean ε₂, smoothed by 0.1 eV, has peaks of 4.0 at 7.0 eV and 4.1 at 8.1 eV.", "The mean index rises by 0.1959 from 656 to 486 nm, for an Abbe number of 6.0, which doesn't count, since the crystal absorbs at or near those wavelengths.", "Sunlight (AM1.5G) offers 8.1 mA/cm² above the band gap of 2.35 eV, of which a film 500 nm thick on a mirror, with no reflection at its front, absorbs 6.8 by direct transitions. With only the radiative loss of a perfect absorber with that gap, a film's efficiency would be 12.7%.", "The remaining notes are on the crystal's structure and ground state.", "The crystal lies 29 meV per atom above another structure of this formula, one from our own calculations in space group Pbam."]}, "run_times": {"this_property": ["HSE06 single point with band energies (8 atoms, 147 k-points, bands at 4 k-points): 14 s on 16 vCPUs (AMD EPYC).", "r²SCAN single point with independent-particle optics (8 atoms, 147 k-points, 60 bands, k·p interpolation between the k-points): 27 s on 4 vCPUs (AMD EPYC).", "r²SCAN single point with independent-particle optics (8 atoms, 147 k-points, 1 k-point for the optics, 11 empty bands): 8 s on 4 vCPUs (AMD EPYC).", "Together these used 6.1 vCPU-minutes."]}}